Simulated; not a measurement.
{"formula": "Zn2MnF6", "space_group": "R3", "property": "effective masses", "method": {"name": "r²SCAN+U without spin–orbit coupling or phonons, as the bare bands' conductivity masses, averaged over each edge's carriers at 300 K", "program": "The DFT code and BoltzTraP2 26.3.1"}, "notes": ["A carrier's mass is the harmonic mean over directions.", "The distance to the next band is the least at one k-point, among the states within 0.1 eV of the edge.", "A density-of-states mass is that of one band with both spins which would hold as many carriers.", "The moments are held in their order, which a real crystal may have lost at 300 K. Another order, even of nearly the same energy, can halve or double a heavy mass.", "These masses can depend strongly on the U, and with the same U two codes differed by a quarter in one of our tests. Real carriers in such a crystal may hop as small polarons, which are left out.", "The remaining notes are on the crystal's structure and ground state.", "In our tests on five chlorides and bromides, the gap in r²SCAN with a U was up to 1.5 eV too narrow. We have tested no fluoride, whose gap may be several eV too narrow.", "r²SCAN+U can choose the wrong magnetic order, or give one to a crystal that really has none."], "caution": "Some of these results are doubtful; see the notes after them.", "values": {"electron_mass_mₑ": 0.5, "electron_masses_by_direction_mₑ": {"in the ab plane": 0.49, "along c": 0.51}, "electron_density_of_states_mass_mₑ": 0.31, "effective_density_of_conduction_states_at_300_K_per_cm3": 4.4e+18, "conduction_bottom_at": "Γ", "distance_to_the_next_conduction_band_of_its_spin_eV": "over 5", "distance_to_the_conduction_bottom_of_the_other_spin_eV": 0.33, "hole_mass_mₑ": 5.4, "hole_masses_by_direction_mₑ": {"in the ab plane": 5.5, "along c": 5.1}, "hole_density_of_states_mass_mₑ": 10, "effective_density_of_valence_states_at_300_K_per_cm3": 8e+20, "valence_top_at": "Γ", "distance_to_the_next_valence_band_of_its_spin_eV": 0.0, "distance_to_the_valence_top_of_the_other_spin_eV": 1.96}, "structure": {"cell": {"a": 5.349, "c": 14.078}, "sites": [["Zn", "3a", 0, 0, 0], ["Zn", "3a", 0, 0, 0.2011], ["Mn", "3a", 0, 0, 0.5043], ["F", "9b", 0.0091, 0.3403, 0.5936], ["F", "9b", 0.0344, 0.6314, 0.7667]], "relaxed_in": "r²SCAN+U (U = 1.7 eV on Mn)", "starting_structure": "a calculated one from the Alexandria database"}, "ground_state": {"method": "r²SCAN+U", "program": "dft", "energy_above_hull_meV_per_atom": 69, "magnetic_order": "ferromagnetic", "kind_of_order_is_decided_in_this_method": false}, "notes_on_the_results": {"notes": ["Electrons, whose edge lies at Γ: 0.49 mₑ in the ab plane and 0.51 along c, with a harmonic mean of 0.50. Their density-of-states mass, that of one band with both spins which would hold as many carriers as all their valleys do, is 0.31 mₑ. At the edge's own wavevector, the next band of its spin lies 5.52 eV higher. Among the states within 0.1 eV of the edge, that vertical distance falls to about 5.33 eV. The other spin's edge lies about 0.33 eV higher.", "Two bands of one spin meet at the valence top.", "The remaining notes are on the crystal's structure and ground state.", "The magnetic order is undecided, since the lowest states are too close to rank with confidence.", "The gap depends on the order: in r²SCAN+U and on the same k-points, another state, with opposed spins and no net moment, has a gap that is 0.17 eV wider."], "on_the_method": {"known_error": "We have no test on magnets or on bands as narrow as its holes', whose masses depend strongly on the functional and the U, and whose real carriers often hop as small polarons."}}, "run_times": {"this_property": ["r²SCAN+U single point with band energies, 5 runs (9 atoms, 400 k-points, spin-polarised): from 14 s (bands at 78 k-points) to 31 s (bands at 320 k-points) on 16 vCPUs (AMD EPYC), summing to 1.7 min.", "r²SCAN+U single point with band energies (9 atoms, 400 k-points, bands at 1 k-point, spin-polarised): 22 s on 4 vCPUs (AMD EPYC).", "BoltzTraP2, band interpolation and Boltzmann transport (9 atoms, 4 bands, 456 irreducible k-points): 10 s on 4 vCPUs (AMD EPYC).", "Together these used 29 vCPU-minutes."]}}